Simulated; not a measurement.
{"formula": "Ge2AsS2", "space_group": "C2/m", "property": "optical response and colour of a metal", "method": {"name": "r²SCAN+rVV10", "program": "dft", "known_error": "In our tests on 21 metals, its reflectance near 633 nm missed the measured one by 4 percentage points in the median, but by 19 to 28 in copper, TiN and AuAl₂, and in an earlier test by 38 in VN."}, "notes": ["The spectrum is that of independent particles, without local fields or spin–orbit coupling. The free electrons' damping isn't calculated, but taken as 0.1 eV. The transitions between bands are smeared by 0.1 eV, and their lifetimes, which would smooth peaks and dips, are left out.", "A reflectance is a flat surface's at normal incidence, and the colour is that of its mirror reflection in daylight. They and ε are means over polarisations. The film is free-standing and has that mean ε, and the sunlight is AM1.5G. The sphere is far smaller than the wavelength, and a value for a range is a mean over photon energy. The dip is the lowest clear local minimum from 390 to 750 nm, and its place is only rough.", "Local fields would change ε most for light polarised perpendicular to its layers.", "The lowest plasmon is taken as the first energy at which ε₁ rises through zero with an ε₂ under 2, or under 5 if that zero is sharp. The strongest peak of energy loss can lie far higher. Over 8 eV ε₁ often grazes zero, so the plasmon can be many eV wide, and another zero could have counted. Its energy hasn't been tested against measurement."], "caution": "The crystal's structure or ground state is in some doubt; see the notes after the results.", "structure": {"cell": {"a": 19.172, "b": 3.482, "c": 7.141, "beta": 97.17}, "sites": [["Ge", "4i", 0.1053, 0, 0.3783], ["Ge", "4i", 0.3371, 0, 0.0869], ["As", "4i", 0.2378, 0, 0.3831], ["S", "4i", 0.0969, 0, 0.759], ["S", "4i", 0.4273, 0, 0.8272]], "relaxed_in": "r²SCAN+rVV10", "starting_structure": "a calculated one from the Alexandria database"}, "values": {"unscreened_plasma_energy_of_free_electrons_eV": 2.45, "least_unscreened_plasma_energy_over_polarisations_eV": 0.45, "polarisation_of_plasmon_and_onset": "in the direction in which the crystal conducts best", "lowest_plasmon_eV": 18.13, "interband_onset_eV": null, "reflectance_percent": {"450 nm": 33, "550 nm": 29, "633 nm": 34, "650 nm": 33}, "permittivity_at_633_nm": {"ε1": 9.5, "ε2": 8.8}, "dip_in_reflectance": {"wavelength_nm": 520, "reflectance_percent": 27}, "interband_ε2": {"0.5 eV": 4.6, "0.75 eV": 6.7, "1 eV": 5.3, "1.25 eV": 2.3, "1.5 eV": 5.8, "2 eV": 9.1, "3 eV": 9.7, "5 eV": 12}, "colour_CIELAB": {"L*": 62, "a*": 8, "b*": -3, "C*": 9}, "sunlight_absorbed_by_an_opaque_piece_percent": 67, "daylight_through_a_10_nm_film_percent": 54, "width_of_hyperbolic_range_eV": 0.34, "absorption_of_a_small_sphere_in_water_um2_per_um3": {"400 to 700 nm": 7.3, "700 to 1350 nm": 4.0}, "mean_interband_ε2_from_800_to_2500_nm": 5.0}, "ground_state": {"method": "r²SCAN+rVV10", "program": "dft", "energy_above_hull_meV_per_atom": 197, "magnetic_order": "none"}, "notes_on_the_results": {"notes": ["The free electrons' plasma energy is 2.45 eV (3.4 along c, 2.6 along b and 0.5 perpendicular to the bc plane). The plasmon is given for light polarised in the direction in which the crystal conducts best. That polarisation's ε₁ first rises through zero at 0.82 eV, but with an ε₂ of 7.5 that is too damped to count as a plasmon. The lowest zero that is sharp, or has little loss, is the plasmon at 18.13 eV.", "Up to 8 eV, the mean ε₂ of the transitions between bands has local peaks of 6.7 at 0.8 eV, 9.1 at 2.0 eV, 9.7 at 3.0 eV and 14 at 4.4 eV. For light polarised in the direction in which the crystal conducts best, the ε₂ of the transitions between bands is already over 1 at 0.3 eV, the lowest energy that is looked at, so no onset is given. A clear window, in which it stays under 1 just above the plasmon, is looked for only where the plasmon lies under 5 eV.", "At 633 nm, by axis, ε is 8.6 + 2.0i along b, 8.8 + 5.6i along a and 11 + 19i perpendicular to the ab plane. Depending on the polarisation, the reflectance runs from 25 to 48%, a contrast of 23 points.", "Between 0.5 and 5 eV, a small sphere of it in water absorbs with its most prominent peak at 0.71 eV, where its cross-section for each volume is 15 μm² per μm³ and ε is −2.6 + 2.2i for the polarisation that absorbs most. By 5 eV that cross-section has risen further, to 41. The sphere's plasmon needs ε₁ near −3.5 and a small ε₂.", "From 0.3 eV, the lowest energy that is looked at, to 0.64 eV the crystal is hyperbolic: ε₁ is negative for one polarisation and positive for another, and in both larger in size than ε₂. The loss matters least at 0.34 eV, where ε is −43 + 16i along b and 19 + 7.2i nearly perpendicular to the bc plane. Its upper end is set by the positive ε₁, and just beyond it ε is 16 + 16i at 5° from a.", "The remaining notes are on the crystal's structure and ground state.", "Started from a learned potential's guess instead, DFT relaxes the crystal into another form, with space group C2/m and 22.35 Å³ per atom, which is 44 meV per atom lower, and which the energy above the hull doesn't count."]}, "run_times": {"this_property": ["r²SCAN+rVV10 single point with independent-particle optics (10 atoms, 270 k-points, 67 empty bands): 7.0 min on 16 vCPUs (AMD EPYC)."]}}